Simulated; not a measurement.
{"formula": "Ba2InSbSe5", "space_group": "Cmc2_1", "property": "phonon spectrum", "method": {"name": "harmonic phonons by finite displacements in r²SCAN+rVV10", "program": "Our DFT code for the forces and phonopy 4.13 for the interpolation, with our own scripts for the force constants and sums", "known_error": "In our tests of r²SCAN, 11 of 136 crystals with a measured structure had an imaginary mode, and in 7 crystals whose lowest mode was at 20i to 73i cm⁻¹, VASP's lay within 9 cm⁻¹ of it."}, "notes": ["The force constants are from frozen waves at 6 distinct wavevectors, on a superlattice that is at least 8 Å across.", "The LO–TO splitting is from Born charges and ε∞ found by perturbation theory in our DFT code with r²SCAN.", "The zone's boundary is listed only where a wave doubles the cell.", "The dispersion's lines are in the reciprocal axes of the conventional cell, and run from Γ up to the wave that doubles the primitive cell. A point with * is interpolated, which is least sure for the lowest branches, and can make a real mode imaginary. At ζ = 0 the longitudinal modes have their shift for that direction. On a superlattice under 10 Å across, a low mode with * can be off by half or more, as one was in our test of HfVGe.", "A negative frequency is an imaginary one.", "Wavevectors q are in the reciprocal axes of the conventional cell. After ≡ comes the shortest equivalent one.", "The values leave out spin–orbit coupling.", "The remaining notes are on the crystal's structure and ground state.", "Without spin–orbit coupling, a narrow gap in r²SCAN+rVV10 of a compound of Sb, Te, Hg or Tl can be too wide as well as too narrow."], "caution": "Some of these results are doubtful; see the notes after them.", "values": {"has_imaginary_modes": true, "most_imaginary_frequency_cm-1": -39, "most_imaginary_at": "q = (1/2, 1/2, 1/2)", "highest_frequency_cm-1": 237, "optical_frequencies_at_gamma_cm-1": [-34, -22, 34, 42, 46, 50, 55, 55, 57, 57, 64, 64, 66, 67, 72, 73, 74, 75, 78, 83, 87, 95, 97, 107, 107, 108, 115, 117, 118, 119, 122, 124, 132, 133, 134, 136, 140, 146, 154, 156, 160, 168, 170, 187, 192, 194, 194, 200, 200, 222, 236], "frequencies_at_zone_boundary_cm-1": {"q = (1/2, 1/2, 1/2)": [-39, -39, 53, 53, 57, 57, 58, 58, 63, 63, 66, 66, 71, 71, 73, 73, 76, 76, 83, 83, 89, 89, 97, 97, 100, 100, 109, 109, 111, 111, 118, 118, 127, 127, 133, 133, 136, 136, 137, 137, 140, 140, 146, 146, 174, 174, 187, 187, 190, 190, 198, 198, 221, 221], "q = (1/2, 1/2, 0)": [-39, -36, 51, 53, 54, 55, 58, 61, 62, 65, 65, 66, 69, 71, 74, 76, 76, 77, 84, 85, 88, 90, 96, 98, 99, 100, 103, 103, 114, 116, 118, 119, 123, 129, 133, 134, 136, 136, 138, 138, 140, 140, 143, 146, 174, 175, 187, 187, 188, 192, 198, 199, 217, 224], "q = (1, 0, 0) ≡ (0, 1, 0)": [-35, -20, 25, 33, 33, 34, 37, 41, 45, 51, 55, 56, 59, 61, 63, 65, 68, 71, 77, 77, 78, 82, 83, 84, 92, 100, 103, 107, 107, 114, 120, 121, 122, 122, 124, 131, 134, 135, 139, 140, 151, 154, 156, 163, 169, 171, 194, 194, 194, 195, 204, 216, 223, 237], "q = (0, 0, 1/2)": [-27, -27, 22, 22, 33, 33, 39, 39, 51, 51, 55, 55, 58, 58, 66, 66, 66, 66, 76, 76, 79, 79, 84, 84, 102, 102, 104, 104, 111, 111, 120, 120, 121, 121, 130, 130, 133, 133, 141, 141, 151, 151, 162, 162, 170, 170, 191, 191, 194, 194, 200, 200, 234, 234], "q = (1, 0, 1/2) ≡ (0, 1, 1/2)": [-26, -26, 31, 31, 39, 39, 41, 41, 49, 49, 54, 54, 59, 59, 62, 62, 70, 70, 75, 75, 79, 79, 84, 84, 99, 99, 102, 102, 111, 111, 118, 118, 122, 122, 132, 132, 133, 133, 141, 141, 151, 151, 159, 159, 170, 170, 194, 194, 195, 195, 208, 208, 232, 232]}, "dispersion_cm-1": {"(ζ, 0, 0)": {"ζ = 0": [-22, 0, 0, 0, 34, 42, 46, 50, 55, 55, 57, 57, 60, 64, 64, 67, 72, 73, 74, 75, 78, 83, 87, 92, 95, 97, 107, 107, 108, 115, 117, 118, 119, 122, 131, 132, 133, 136, 140, 146, 154, 156, 160, 162, 168, 170, 187, 192, 194, 200, 200, 212, 222, 236], "ζ = 1/2*": [-38, -37, 51, 52, 54, 55, 57, 60, 63, 65, 67, 69, 70, 71, 71, 74, 76, 77, 85, 85, 88, 90, 96, 97, 99, 100, 102, 103, 114, 116, 117, 119, 124, 129, 132, 135, 135, 137, 137, 138, 140, 140, 142, 147, 174, 175, 187, 188, 188, 192, 198, 198, 217, 224], "ζ = 1": [-35, -20, 25, 33, 33, 34, 37, 41, 45, 51, 55, 56, 59, 61, 63, 65, 68, 71, 77, 77, 78, 82, 83, 84, 92, 100, 103, 107, 107, 114, 120, 121, 122, 122, 124, 131, 134, 135, 139, 140, 151, 154, 156, 163, 169, 171, 194, 194, 194, 195, 204, 216, 223, 237]}, "(0, ζ, 0)": {"ζ = 0": [-34, -22, 0, 0, 0, 34, 42, 47, 50, 55, 55, 57, 57, 64, 64, 66, 67, 72, 74, 74, 78, 78, 83, 87, 95, 98, 107, 107, 111, 115, 118, 118, 119, 124, 125, 132, 133, 134, 136, 146, 151, 156, 156, 164, 170, 171, 187, 194, 194, 196, 200, 218, 222, 236], "ζ = 1/2*": [-35, -21, 15, 18, 27, 35, 40, 43, 46, 53, 55, 56, 59, 60, 66, 68, 68, 71, 75, 76, 77, 78, 82, 88, 93, 99, 106, 107, 108, 115, 119, 119, 121, 123, 124, 132, 134, 134, 137, 143, 151, 155, 156, 163, 169, 171, 191, 194, 194, 196, 202, 217, 223, 236], "ζ = 1": [-35, -20, 25, 33, 33, 34, 37, 41, 45, 51, 55, 56, 59, 61, 63, 65, 68, 71, 77, 77, 78, 82, 83, 84, 92, 100, 103, 107, 107, 114, 120, 121, 122, 122, 124, 131, 134, 135, 139, 140, 151, 154, 156, 163, 169, 171, 194, 194, 194, 195, 204, 216, 223, 237]}, "(0, 0, ζ)": {"ζ = 0": [-34, -22, 0, 0, 0, 35, 43, 46, 50, 55, 55, 57, 58, 64, 64, 66, 70, 73, 74, 75, 76, 78, 83, 89, 97, 97, 107, 108, 108, 115, 117, 118, 122, 123, 124, 133, 133, 134, 140, 143, 148, 154, 160, 166, 168, 172, 190, 192, 194, 194, 200, 200, 232, 236], "ζ = 1/4*": [-32, -23, 11, 16, 20, 31, 45, 45, 48, 53, 55, 55, 59, 61, 65, 66, 67, 69, 74, 77, 78, 78, 84, 87, 99, 99, 107, 107, 108, 114, 117, 119, 122, 123, 125, 132, 133, 134, 140, 142, 149, 153, 160, 164, 169, 171, 190, 192, 194, 194, 200, 200, 232, 235], "ζ = 1/2": [-27, -27, 22, 22, 33, 33, 39, 39, 51, 51, 55, 55, 58, 58, 66, 66, 66, 66, 76, 76, 79, 79, 84, 84, 102, 102, 104, 104, 111, 111, 120, 120, 121, 121, 130, 130, 133, 133, 141, 141, 151, 151, 162, 162, 170, 170, 191, 191, 194, 194, 200, 200, 234, 234]}}, "density_of_states": {"bin_width_cm-1": 20, "percent_of_modes": [1, 4, 13, 16, 13, 12, 14, 7, 4, 8, 3, 3], "percent_imaginary": 1.4}, "mean_frequency_cm-1": null, "zero_point_energy_meV_per_atom": null, "vibrational_entropy_J_per_K_mol_atoms": null, "isochoric_heat_capacity_J_per_K_mol_atoms": null}, "structure": {"cell": {"a": 4.304, "b": 19.022, "c": 13.157}, "sites": [["Ba", "4a", 0, 0.1134, 0], ["Ba", "4a", 0, 0.1297, 0.3788], ["In", "4a", 0, 0.4393, 0.2418], ["Sb", "4a", 0, 0.218, 0.6658], ["Se", "4a", 0, 0.0439, 0.6306], ["Se", "4a", 0, 0.2836, 0.0252], ["Se", "4a", 0, 0.3104, 0.3213], ["Se", "4a", 0, 0.3545, 0.687], ["Se", "4a", 0, 0.4963, 0.9121]], "relaxed_in": "r²SCAN+rVV10", "starting_structure": "a measured one from the Crystallography Open Database"}, "ground_state": {"method": "r²SCAN+rVV10", "program": "our DFT code", "energy_above_hull_meV_per_atom": 0, "magnetic_order": "none"}, "notes_on_the_results": {"notes": ["There are imaginary modes at 6 of the 6 wavevectors that were calculated. The lowest calculated mode is 39i cm⁻¹ at q = (1/2, 1/2, 1/2). It has 57% of its kinetic energy on Se and 36% on Sb. Se moves furthest. So the crystal would distort at 0 K, unless zero-point motion prevents it. Heat can make such a structure stable, which harmonic phonons can't show.", "The optical frequencies at Γ are without the shift of the longitudinal modes, which takes none above the highest.", "The sums over the modes don't count as values, since they need every mode to be real. With every imaginary mode, which is 1.4% of all, taken as a real one of the same size, the sums over the zone give a mean frequency of 111 cm⁻¹, a zero-point energy of 20.7 meV per atom, and at 298 K an entropy of 44.1 and a heat capacity of 24.2 J/(K·mol of atoms). The lowest gap in the spectrum runs from 175 to 182 cm⁻¹."]}, "run_times": {"this_property": ["Our DFT code, r²SCAN+rVV10 single point, 145 runs: from 23 s (18 atoms, 64 k-points) to 65 s (36 atoms, 32 k-points) on 16 vCPUs (AMD EPYC), summing to 1.7 h.", "Our DFT code, r²SCAN DFPT permittivity and Born charges with their ground state (18 atoms, 40 k-points, further k-points of its own for the field's response): 2.2 min on 16 vCPUs (AMD EPYC).", "phonopy, phonon spectrum and thermal properties from given force constants (18 atoms): 4 s on 4 vCPUs (AMD EPYC).", "phonopy, phonon density of states from given force constants (18 atoms): 2 s on 4 vCPUs (AMD EPYC).", "phonopy, phonon dispersion from given force constants (18 atoms): 2 s on 4 vCPUs (AMD EPYC).", "Together these used 28 vCPU-hours."]}}